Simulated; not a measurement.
{"formula": "La6Ag5Sn", "space_group": "Immm", "property": "plasma frequency and Fermi velocity", "method": {"name": "r²SCAN", "program": "The DFT code and BoltzTraP2 26.3.1", "known_error": "In our tests on 28 metals, its plasma frequencies missed the measured ones by 13% in the median and were mostly too high, most of all in the magnets Fe and FeSn, at 1.7 and 2.6 times the measured."}, "notes": ["BoltzTraP2 interpolated the bands from 1874 irreducible k-points. The sums over the Fermi surface are at 300 K, without spin–orbit coupling. The plasma frequency is Drude's, unscreened. All electrons are taken to have one mean free path λ, which isn't calculated. Correlations that make electrons heavier are left out."], "structure": {"cell": {"a": 5.415, "b": 7.731, "c": 16.274}, "sites": [["La", "4g", 0, 0.2449, 0], ["La", "8l", 0, 0.253, 0.3309], ["Ag", "2b", 0, 0.5, 0.5], ["Ag", "4i", 0, 0, 0.1664], ["Ag", "4j", 0.5, 0, 0.3331], ["Sn", "2c", 0.5, 0.5, 0]], "relaxed_in": "r²SCAN", "starting_structure": "a calculated one from the Alexandria database"}, "values": {"plasma_frequency_eV": 2.54, "rms_fermi_velocity_1e5_m_per_s": 2.68, "resistivity_times_mean_free_path_1e-16_ohm_m2": 23.6, "lowest_plasma_frequency_eV": 2.38, "highest_plasma_frequency_eV": 2.62, "resistivity_times_mean_free_path_along_best_axis_1e-16_ohm_m2": 22.4, "resistivity_times_mean_free_path_along_worst_axis_1e-16_ohm_m2": 25.4}, "ground_state": {"method": "r²SCAN", "program": "dft", "energy_above_hull_meV_per_atom": 38, "magnetic_order": "none"}, "notes_on_the_results": {"notes": ["The plasma frequency is 2.62 eV along a, 2.61 along b and 2.38 along c, with a root mean square of 2.54. On their own k-mesh, these sums have 0.98 states per eV and atom at the Fermi level.", "The resistivity times λ is 22.4 × 10⁻¹⁶ Ω m² along a, 23.1 along b and 25.4 along c, with a harmonic mean of 23.6."]}, "run_times": {"this_property": ["r²SCAN single point with band energies, 10 runs (12 atoms, 135 k-points): from 14 s (bands at 48 k-points) to 71 s (bands at 937 k-points) on 16 vCPUs (AMD EPYC), summing to 6.6 min.", "BoltzTraP2, band interpolation and Boltzmann transport, 5 runs (12 atoms, 8 bands): from 3 s (48 irreducible k-points) to 19 s (1,874 irreducible k-points) on 4 vCPUs (AMD EPYC), summing to 37 s.", "Together these used 1.8 vCPU-hours."]}}